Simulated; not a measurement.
{"formula": "CuInGeS4", "space_group": "I-4", "property": "spin–orbit splittings at the band edges", "method": {"name": "r²SCAN with spin–orbit coupling", "program": "dft", "known_error": "In our tests on 11 semiconductors with no atom heavier than tellurium, r²SCAN's split-off energies were typically 5% under the measured ones (in Carrier and Wei, arXiv:cond-mat/0403409), while its gaps are usually too narrow, and its spin splittings have had only one test against measurement (Sakano et al., arXiv:1205.3005)."}, "notes": ["The bands, and so the gap, were made self-consistent with spin–orbit coupling, with no atom moved.", "The remaining notes are on the crystal's structure and ground state.", "r²SCAN puts Cu's and Ag's filled d levels too high, so such a compound's gap is typically 0.6 to 1.1 eV too narrow, and can close."], "structure": {"cell": {"a": 5.573, "c": 10.092}, "sites": [["Cu", "2a", 0, 0, 0], ["In", "2b", 0, 0, 0.5], ["Ge", "2c", 0, 0.5, 0.25], ["S", "8g", 0.2264, 0.2444, 0.1342]], "relaxed_in": "r²SCAN", "starting_structure": "a calculated one from the Materials Project"}, "values": {"r²SCAN_gap_without_the_coupling_eV": 1.56, "r²SCAN_gap_with_the_coupling_eV": 1.55, "valence_top_at": "Γ", "conduction_bottom_at": "Γ", "valence_spin_splitting_meV": 0, "valence_spin_splitting_coefficient_α_eV_Å": 0.07, "conduction_spin_splitting_meV": 0, "conduction_spin_splitting_coefficient_α_eV_Å": "under 0.05"}, "ground_state": {"method": "r²SCAN", "program": "dft", "energy_above_hull_meV_per_atom": 0, "magnetic_order": "none"}, "notes_on_the_results": {"notes": ["Without the coupling, the valence edge at Γ has three levels within 154 meV. With it, the second pair of levels there lies 28 meV lower than the first, and the third 170 meV lower. The closest fit to one threefold level has a split-off energy of 39 meV. That doesn't count as a value, since unrelated levels can fit so small an energy by chance.", "Without the coupling, the conduction edge isn't a threefold level that lies clear of the other bands, so it gets no split-off energy.", "Spins at the valence edge: the band's two branches lie within 1 meV of each other. Near Γ they part by 2αk, with a linear coefficient α of 0.07 eV Å across [0 0 1] and next to nothing along it. The two branches carry next to no spin.", "Spins at the conduction edge: the band's two branches lie within 1 meV of each other. Near Γ they have no splitting that is linear in k, or one with a coefficient under 0.05 eV Å. The fit gives about 0.032, which is too small to be resolved here."]}, "run_times": {"this_property": ["r²SCAN+SOC single point with band energies (7 atoms, 4×4×4 k-mesh, with a search for the band edges over many further k-points): 16 s on 16 vCPUs (AMD EPYC)."]}}